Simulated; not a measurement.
{"formula": "Ag3GeF6", "space_group": "Pnnm", "property": "electric field gradients and quadrupole couplings", "method": {"name": "r²SCAN", "program": "dft", "known_error": "In our tests on 74 crystals, 83 quadrupole couplings of various elements lay typically 10% from the measured ones, and within 25% four times in five, though small ones can be far off."}, "notes": ["The gradients are for atoms at rest. Vzz is the tensor's principal value of largest size. A coupling is the size of eQVzz/h, for the isotope's tabulated quadrupole moment Q (Stone, IAEA, INDC(NDS)-0833, 2021). A site's number counts its element's sites in the structure's order."], "caution": "The crystal's structure or ground state is in some doubt; see the notes after the results.", "values": {"sites": {"Ag1": {"Vzz_1e21_V_per_m2": -2.86, "asymmetry": 0.18}, "Ag2": {"Vzz_1e21_V_per_m2": -3.72, "asymmetry": 0.44}, "Ge": {"Vzz_1e21_V_per_m2": -3.22, "asymmetry": 0.14, "Vzz_axis": "towards a neighbouring F", "isotope": "73Ge", "quadrupole_coupling_size_MHz": 15.2, "highest_NQR_line_MHz": 2.54}, "F1": {"Vzz_1e21_V_per_m2": 14.1, "asymmetry": 0.07}, "F2": {"Vzz_1e21_V_per_m2": 11.6, "asymmetry": 0.48}}}, "structure": {"cell": {"a": 5.006, "b": 6.998, "c": 7.82}, "sites": [["Ag", "2a", 0, 0, 0], ["Ag", "4f", 0, 0.5, 0.3207], ["Ge", "2b", 0, 0, 0.5], ["F", "4g", 0.2003, 0.3603, 0], ["F", "8h", 0.1378, 0.154, 0.3343]], "relaxed_in": "r²SCAN", "starting_structure": "a calculated one from the Alexandria database"}, "ground_state": {"method": "r²SCAN", "program": "dft", "energy_above_hull_meV_per_atom": 97, "magnetic_order": "none"}, "notes_on_the_results": {"notes": ["Among the atoms of Ge, Vzz lies along 2 different directions.", "By Löwdin's projections, Ge's p orbital along the axis of Vzz holds 0.47 electrons, and the two across it 0.47 each on average. These counts move charge from anions to cations, so they compare only between sites with like neighbours, and to about 0.03 electron. In our tests an imbalance of under 0.2 electron followed the gradient poorly.", "At Ag1, Ag2, F1 and F2, a coarser mesh of k-points may change the gradient by up to a quarter, or by 0.04 × 10²¹ V/m² where it is small.", "The remaining notes are on the crystal's structure and ground state.", "In our runs, under 1% of the halogen-rich crystals that began from a measured structure were metals without moments. So the real crystal may distort, split its valences or take moments, and have a gap, though HSE06 seldom opened one in such a metal's own structure."]}, "run_times": {"this_property": ["r²SCAN single point with electric field gradients, 2 runs (20 atoms): 14 s (320 k-points) and 21 s (700 k-points) on 16 vCPUs (AMD EPYC).", "r²SCAN single point (20 atoms, 320 k-points): 24 s on 16 vCPUs (AMD EPYC).", "Together these used 16 vCPU-minutes."]}}